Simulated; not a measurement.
{"formula": "K3FeF6", "space_group": "Fm-3m", "property": "band gap and magnetic moments under pressure", "method": {"name": "r²SCAN+U (U = 2.5 eV on Fe), from cells of slightly less and more volume with the shape and atoms relaxed, at 0 K", "program": "dft", "known_error": "In our tests of r²SCAN on nine mostly stiff crystals without moments, the gap's dE/d ln V was on average 1.0 eV from the measured one and its dE/dP 7 meV per GPa, though a soft crystal's error per GPa can be many times that, and those tests say nothing of a magnet's slopes."}, "notes": ["The remaining notes are on the crystal's structure and ground state.", "In our tests on five chlorides and bromides, the gap in r²SCAN with a U was up to 1.5 eV too narrow. We have tested no fluoride, whose gap may be several eV too narrow.", "r²SCAN+U can choose the wrong magnetic order, or give one to a crystal that really has none."], "caution": "Some of these results are doubtful; see the notes after them.", "structure": {"cell": {"a": 8.787}, "sites": [["K", "4a", 0, 0, 0], ["K", "8c", 0.25, 0.25, 0.25], ["Fe", "4b", 0.5, 0.5, 0.5], ["F", "24e", 0.28, 0, 0]], "relaxed_in": "r²SCAN+U (U = 2.5 eV on Fe)", "starting_structure": "a calculated one from the Materials Cloud three-dimensional crystals database, as copied in the data set Massive Atomic Diversity"}, "values": {"gap_slope_with_pressure_meV_per_GPa": null, "gap_slope_with_log_volume_eV": null, "least_direct_gap_slope_with_log_volume_eV": null, "log_moment_slope_with_log_volume": null, "hydrostatic_bulk_modulus_GPa": null}, "ground_state": {"method": "r²SCAN+U", "program": "dft", "energy_above_hull_meV_per_atom": 34, "band_gap_eV": 4.06, "magnetic_order": "antiferromagnetic", "kind_of_order_is_decided_in_this_method": false}, "notes_on_the_results": {"notes": ["Under pressure the cell has a strain that costs next to nothing, so no slope is given.", "A small strain leads to a lower energy, so the structure may be unstable, and these results are for it with its symmetry kept.", "The remaining notes are on the crystal's structure and ground state.", "The crystal lies 34 meV per atom above another structure of this formula, one built by analogy with a form of Na₃FeF₆, in space group P2_1/c.", "The magnetic order is undecided, since the lowest states are too close to rank with confidence.", "The gap depends on the order: in r²SCAN+U and on the same k-points, another state, with a net moment of 5.0 μB per formula unit, has a gap that is 0.13 eV narrower."]}, "run_times": {"this_property": ["r²SCAN+U relaxation in a fixed cell, 3 runs (20 atoms, 108 k-points, spin-polarised): from 12 s (1 step) to 26 s (6 steps) on 16 vCPUs (AMD EPYC), summing to 63 s."]}}